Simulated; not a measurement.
{"formula": "La3Ag2In9", "space_group": "Immm", "property": "electric field gradients and quadrupole couplings", "method": {"name": "r²SCAN", "program": "dft", "known_error": "In our tests on 74 crystals, 83 quadrupole couplings of various elements lay typically 10% from the measured ones, and within 25% four times in five, though small ones can be far off."}, "notes": ["The gradients are for atoms at rest. Vzz is the tensor's principal value of largest size. A coupling is the size of eQVzz/h, for the isotope's tabulated quadrupole moment Q (Stone, IAEA, INDC(NDS)-0833, 2021). A site's number counts its element's sites in the structure's order.", "Spin–orbit coupling is left out, which can move the gradients at and beside In. In our tests it moved some heavy elements' by next to nothing, and Bi's in Bi₂Se₃ by over half."], "caution": "Some of these results are doubtful; see the notes after them.", "values": {"sites": {"La1": {"Vzz_1e21_V_per_m2": 3.35, "asymmetry": 0.72, "isotope": "139La", "quadrupole_coupling_size_MHz": 16.7, "highest_NQR_line_MHz": 3.38}, "La2": {"Vzz_1e21_V_per_m2": 5.25, "asymmetry": 0.71, "isotope": "139La", "quadrupole_coupling_size_MHz": 26.1, "highest_NQR_line_MHz": 5.3}, "Ag": {"Vzz_1e21_V_per_m2": null}, "In1": {"Vzz_1e21_V_per_m2": 9.65, "asymmetry": 0.51, "Vzz_axis": "along b", "isotope": "115In", "quadrupole_coupling_size_MHz": 180, "highest_NQR_line_MHz": 29.4}, "In2": {"Vzz_1e21_V_per_m2": 8.43, "asymmetry": 0.54, "Vzz_axis": "at 72° to its shortest bond (to In)", "isotope": "115In", "quadrupole_coupling_size_MHz": 157, "highest_NQR_line_MHz": 25.6}, "In3": {"Vzz_1e21_V_per_m2": 4.76, "asymmetry": 0.36, "Vzz_axis": "at 14° to its shortest bond (to In)", "isotope": "115In", "quadrupole_coupling_size_MHz": 88.9, "highest_NQR_line_MHz": 14.7}}}, "structure": {"cell": {"a": 4.72, "b": 11.172, "c": 13.682}, "sites": [["La", "2a", 0, 0, 0], ["La", "4i", 0, 0, 0.3185], ["Ag", "4h", 0, 0.2098, 0.5], ["In", "2d", 0.5, 0, 0.5], ["In", "8l", 0, 0.2777, 0.1321], ["In", "8l", 0, 0.3724, 0.3386]], "relaxed_in": "r²SCAN", "starting_structure": "a calculated one from the Alexandria database"}, "ground_state": {"method": "r²SCAN", "program": "dft", "energy_above_hull_meV_per_atom": 15, "magnetic_order": "none"}, "notes_on_the_results": {"notes": ["In 10²¹ V/m², Vzz comes out as −0.31 (asymmetry 0.61) at Ag. That isn't given as a value, since it changes much with the k-points.", "By Löwdin's projections, In1's p orbital along the axis of Vzz holds 0.63 electrons, and the two across it 0.78 each on average; In2's p orbital along the axis of Vzz holds 0.64 electrons, and the two across it 0.76 each on average; In3's p orbital along the axis of Vzz holds 0.70 electrons, and the two across it 0.78 each on average. These counts move charge from anions to cations, so they compare only between sites with like neighbours, and to about 0.03 electron. In our tests an imbalance of under 0.2 electron followed the gradient poorly.", "At La1 and La2, a coarser mesh of k-points may change the gradient by up to a quarter, or by 0.04 × 10²¹ V/m² where it is small."]}, "run_times": {"this_property": ["r²SCAN single point with electric field gradients, 2 runs (14 atoms): 13 s (288 k-points) and 22 s (576 k-points) on 16 vCPUs (AMD EPYC).", "r²SCAN single point (14 atoms, 288 k-points): 16 s on 16 vCPUs (AMD EPYC).", "Together these used 14 vCPU-minutes."]}}